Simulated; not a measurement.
{"formula": "CsTlMn2Br6", "space_group": "C2/c", "property": "relaxed structure and formation energy", "method": {"name": "r²SCAN+U+rVV10 (U = 1.7 eV on Mn)", "program": "our DFT code", "known_error": "On oxides and halides with a U in our tests, it missed measured formation enthalpies by 0.03 eV per atom and volumes by 2% on average. Its competing phases and elements may have used any of our builds. Put on one zero, their energies agreed within 0.13 meV per atom in nine of ten, but about one magnetic run in fifty ended in another state."}, "notes": ["A learned potential took the relaxation's first steps, and DFT finished it. No distortion of lower symmetry was looked for, except any that an order of spins or orbitals brings, so the crystal may be unstable against one.", "The values with spin–orbit coupling rest on a further run, with no atom moved and the spins started along c. All the others leave it out. In our tests on six compounds, our DFT code and VASP differed by 0.01 eV per atom on average in the coupling's effect on the formation energy.", "The hull is built from a list of measured and predicted phases of these elements, in the same method. Most of those were relaxed by a learned potential and then loosely by DFT, which in a few left the potential's cell as it was.", "The energies of the metals with a U, and of O₂, F₂ and Cl₂, each have a shift that is fitted to measured formation enthalpies.", "A label such as Br1 counts that element's sites, in the structure's order.", "The formation energy is relative to bcc Cs, hcp Tl, Mn's fitted energy and solid Br₂.", "Our list of phases has no other structure of this formula, so none was compared.", "Its gap is called direct or indirect in the zone of the magnetic cell, which is twice as large as the crystal's primitive cell and folds its bands.", "In our tests on five chlorides and bromides, the gap in r²SCAN with a U was up to 1.5 eV too narrow.", "With spin–orbit coupling a gap in r²SCAN+U+rVV10 is usually too narrow, so it needn't be nearer the real one than the gap without.", "r²SCAN+U+rVV10 can choose the wrong magnetic order, or give one to a crystal that really has none."], "caution": "Some of these results are doubtful; see the notes after them.", "structure": {"cell": {"a": 15.06, "b": 12.754, "c": 7.692, "beta": 107.68}, "sites": [["Cs", "4e", 0, 0.1999, 0.25], ["Tl", "4e", 0, 0.639, 0.25], ["Mn", "8f", 0.2193, 0.0837, 0.7528], ["Br", "8f", 0.1099, 0.4378, 0.1601], ["Br", "8f", 0.1306, 0.034, -0.0195], ["Br", "8f", 0.1852, 0.2699, 0.6749]], "relaxed_in": "r²SCAN+U+rVV10 (U = 1.7 eV on Mn)", "before_relaxation": {"source": "a calculated one from the Alexandria database", "space_group": "C2/c", "cell": {"a": 15.066, "b": 14.104, "c": 7.883, "beta": 104.01}, "sites": [["Cs", "4e", 0, 0.1839, 0.25], ["Tl", "4e", 0, 0.6029, 0.25], ["Mn", "8f", 0.215, 0.0868, 0.7633], ["Br", "8f", 0.1167, 0.413, 0.1665], ["Br", "8f", 0.1427, 0.0279, 0.0103], ["Br", "8f", 0.1525, 0.2447, 0.675]]}}, "values": {"formation_energy_eV_per_atom": -1.305, "energy_above_hull_meV_per_atom": 96, "band_gap_eV": 3.79, "gap_is_direct": true, "least_direct_gap_eV": 3.79, "density_g_per_cm3": 4.37, "volume_Å3_per_atom": 35.19, "magnetic_order": "antiferromagnetic", "kind_of_order_is_decided_in_this_method": true, "net_moment_μB_per_formula_unit": 0.0, "formation_energy_with_spin_orbit_eV_per_atom": -1.285, "band_gap_with_spin_orbit_eV": 3.59, "dimensions_of_bonding": 3, "is_polar": false, "nearest_neighbours_Å": {"Mn–Br": 2.47, "Tl–Br": 3.23, "Cs–Br": 3.62}, "neighbours": {"Cs": "8 Br at 3.62 to 3.89 Å [2 more Br at 4.61 Å]", "Tl": "6 Br (2 at 3.23 and 4 at 3.24 Å)", "Mn": "4 Br (2 at 2.47, 1 at 2.58 and 1 at 2.59 Å) [MnBr₄ tetrahedron, angles 99 to 120°]", "Br1": "1 Mn at 2.47 Å, 2 Tl at 3.24 Å and 1 Cs at 3.62 Å", "Br2": "2 Mn at 2.58 and 2.59 Å (116° apart) and 2 Cs at 3.71 and 3.89 Å", "Br3": "1 Mn at 2.47 Å, 1 Tl at 3.23 Å (Mn–Br–Tl 116°) and 1 Cs at 3.70 Å"}, "lowest_mixture_of_other_formulas": [{"formula": "CsMnBr3", "space_group": "P6_3/mmc", "share_of_atoms": 0.5, "formation_energy_eV_per_atom": -1.643, "structure_is_from": "the Materials Project"}, {"formula": "TlMnBr3", "space_group": "Pnma", "share_of_atoms": 0.5, "formation_energy_eV_per_atom": -1.159, "structure_is_by_analogy": true}], "energy_above_that_mixture_meV_per_atom": 96}, "notes_on_the_results": {"notes": ["The crystal's relaxation moved far from the starting structure.", "Through its 6 Br, Tl shares edges with 2 Tl, and corners with 6 Mn. Through its 4 Br, Mn shares corners with 3 Tl and 2 Mn (Mn–Br–Mn 116°). That count leaves out Cs.", "Occupations of the d shells' natural orbitals, out of 1 for each spin, with U = 1.7 eV on Mn: Mn, majority 1.00 × 4, 0.99 and minority 0.09, 0.07 × 2, 0.03 × 2.", "Its band edges weren't searched for again with spin–orbit coupling, so its gap with that may be too wide."]}, "run_times": {"relaxation_and_ground_state": ["The learned potential PET-OMat, first guess at the structure, which DFT may not use (20 atoms): 9 s on 4 vCPUs (AMD EPYC).", "Our DFT code, r²SCAN+U+rVV10 single point, 17 runs (spin-polarised): from 8 s (20 atoms, 12 k-points, light settings) to 24 s (40 atoms, 6 k-points, light settings) on 16 vCPUs, summing to 4.1 min.", "Our DFT code, r²SCAN+U+rVV10 relaxation, 5 runs (spin-polarised): from 11 s (20 atoms, 12 k-points, 2 steps) to 78 s (40 atoms, 40 k-points, 4 steps) on 16 vCPUs (Intel Xeon), summing to 3.2 min.", "Our DFT code, r²SCAN+U+rVV10 single point with band energies, 5 runs (40 atoms, spin-polarised): from 28 s (6 k-points, bands at 15 k-points) to 2.8 min (40 k-points, bands at 20 k-points) on 16 vCPUs, summing to 7.7 min.", "Our DFT code, r²SCAN+U+rVV10+SOC single point with band energies (40 atoms, 6 k-points, bands at 15 k-points): 3.1 min on 16 vCPUs (Intel Xeon).", "Together these used 4.8 vCPU-hours."]}}